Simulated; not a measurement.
{"material": "amorphous Ga₀.₇Hf₀.₃O₁.₆₅ on GaN", "family": "amorphous insulators on GaN and silicon carbide", "design": {"channel": "GaN", "host": "Ga", "guest": "Hf", "share": 0.3, "nitrogen": 0}, "what": "one periodic stack of amorphous Ga₀.₇Hf₀.₃O₁.₆₅ and GaN(0001), with two interfaces", "formula": "Ga152Hf14H18N120O85", "method": "Quenched from the melt with the learned potential PET-MAD, and partly relaxed in r²SCAN with the channel's inner planes held. The barriers use this stack's line-up, HSE06 edges for the channel, and dielectric-dependent PBE0 edges for the vibrating glass. The channel is two mirrored halves, whose backs are capped with hydrogen and face each other across a gap.", "check_against_measurements": {"summary": "Barriers for holes were compared with 18 photoemission values from three groups, mostly of simple oxides on GaN. A change of insulator within one group's values was 0.63 eV off, against 1.03 eV for predicting no change, but among the metal oxides alone it was hardly better than predicting no change. Barriers for electrons failed the same check (1.6 eV off, no better than no change), and oxynitrides, the interface's own dipole and the other properties are unchecked.", "properties": {"barrier for holes": {"bar": "missed, with an error in a change of 0.63 eV, where 0.5 was allowed and predicting no change gives 1.03", "least_change_taken_as_resolved": "0.65 eV"}}, "failed": {"barrier for electrons": "an error in a change of 1.63 eV, against a bar of 0.50 and 1.60 for predicting no change"}}, "known_limit": "Against 12 measured cases on GaN and SiC, ten of this method's conduction edges were within about 0.8 eV, as often high as low. MgO's was about 3 eV too low, and that of an oxide of Al and Ti 1.5 eV too high. So a change in the barrier for electrons between insulators was no better than predicting none.", "caveats": ["By our own rule, a cell is partly crystallised if its cations' strongest Bragg peak is over half a perfect crystal's. Glassy ones have 0.15 to 0.4 of it, and some lie between.", "The hybrid's gaps of these glasses can miss those of real films by about 2 eV either way. Silica's is 9.9 eV against a measured 8.9 (Afanas'ev and Stesmans, 2000), and MgO's barriers on GaN are 2.3 eV for holes and 0.1 for electrons, against a measured 1.2 and 2.8 (Supardan and colleagues, 2019)."], "against_photoemission": "This very pair wasn't compared. In the check's Ga₂O₃ on GaN, the insulator's conduction edge over the channel's valence edge is 0.38 eV below one group's measured value, and the barrier for holes is within 0.1 eV of one group's measured value. This design may miss by another amount.", "quench_ps": 14.1, "partly_crystallised": false, "strongest_bragg_peak_of_the_cations": 0.38, "barriers_ev": {"electrons": 1.009, "holes": 1.12}, "r2scan_gap_at_one_k_point_ev": 2.427, "largest_force_left_ev_angstrom": 0.056, "structure_from_learned_potential": {"lattice_angstrom": [[9.567, 5.524, 0.0], [-9.567, 5.524, 0.0], [0.0, 0.0, 46.076]], "sites_fractional": [["Ga", 0.0049, 0.5022, 0.6093], ["Ga", 0.1695, 0.8329, 0.6089], ["Ga", 0.0028, 0.001, 0.6094], ["Ga", 0.1675, 0.3314, 0.6079], ["Ga", 0.3377, 0.6693, 0.6082], ["Ga", 0.3335, 0.1663, 0.6079], ["Ga", 0.5013, 0.5006, 0.6075], ["Ga", 0.6691, 0.833, 0.6077], ["Ga", 0.5021, 0.0049, 0.6072], ["Ga", 0.6729, 0.3347, 0.61], ["Ga", 0.833, 0.6636, 0.6095], ["Ga", 0.8316, 0.1624, 0.6097], ["N", 0.1707, 0.6671, 0.5947], ["N", 0.3341, 0.9998, 0.5941], ["N", 0.1669, 0.1657, 0.594], ["N", 0.3335, 0.501, 0.5944], ["N", 0.5034, 0.8366, 0.595], ["N", 0.5045, 0.3337, 0.5958], ["N", 0.6693, 0.6673, 0.5944], ["N", 0.8355, 0.999, 0.5949], ["N", 0.6697, 0.1685, 0.5946], ["N", 0.8373, 0.5005, 0.5951], ["N", 0.0006, 0.832, 0.5963], ["N", 0.9986, 0.3312, 0.5962], ["Ga", 0.167, 0.6666, 0.5526], ["Ga", 0.3332, 0.9997, 0.5522], ["Ga", 0.1664, 0.1662, 0.5523], ["Ga", 0.3332, 0.5002, 0.5523], ["Ga", 0.5004, 0.8337, 0.5524], ["Ga", 0.501, 0.3331, 0.5529], ["Ga", 0.6675, 0.6669, 0.5523], ["Ga", 0.834, 0.0003, 0.5527], ["Ga", 0.6675, 0.1674, 0.5525], ["Ga", 0.8338, 0.5, 0.5529], ["Ga", 0.9999, 0.8331, 0.5533], ["Ga", 0.9995, 0.333, 0.5532], ["N", 0.0, 0.5, 0.5387], ["N", 0.1667, 0.8333, 0.5387], ["N", 0.0, 0.0, 0.5387], ["N", 0.1667, 0.3333, 0.5387], ["N", 0.3333, 0.6667, 0.5387], ["N", 0.3333, 0.1667, 0.5387], ["N", 0.5, 0.5, 0.5387], ["N", 0.6667, 0.8333, 0.5387], ["N", 0.5, 0.0, 0.5387], ["N", 0.6667, 0.3333, 0.5387], ["N", 0.8333, 0.6667, 0.5387], ["N", 0.8333, 0.1667, 0.5387], ["Ga", 0.0, 0.5, 0.4962], ["Ga", 0.1667, 0.8333, 0.4962], ["Ga", 0.0, 0.0, 0.4962], ["Ga", 0.1667, 0.3333, 0.4962], ["Ga", 0.3333, 0.6667, 0.4962], ["Ga", 0.3333, 0.1667, 0.4962], ["Ga", 0.5, 0.5, 0.4962], ["Ga", 0.6667, 0.8333, 0.4962], ["Ga", 0.5, 0.0, 0.4962], ["Ga", 0.6667, 0.3333, 0.4962], ["Ga", 0.8333, 0.6667, 0.4962], ["Ga", 0.8333, 0.1667, 0.4962], ["N", 0.1667, 0.6667, 0.4823], ["N", 0.3333, 1.0, 0.4823], ["N", 0.1667, 0.1667, 0.4823], ["N", 0.3333, 0.5, 0.4823], ["N", 0.5, 0.8333, 0.4823], ["N", 0.5, 0.3333, 0.4823], ["N", 0.6667, 0.6667, 0.4823], ["N", 0.8333, 1.0, 0.4823], ["N", 0.6667, 0.1667, 0.4823], ["N", 0.8333, 0.5, 0.4823], ["N", 0.0, 0.8333, 0.4823], ["N", 1.0, 0.3333, 0.4823], ["Ga", 0.1667, 0.6667, 0.4398], ["Ga", 0.3333, 1.0, 0.4398], ["Ga", 0.1667, 0.1667, 0.4398], ["Ga", 0.3333, 0.5, 0.4398], ["Ga", 0.5, 0.8333, 0.4398], ["Ga", 0.5, 0.3333, 0.4398], ["Ga", 0.6667, 0.6667, 0.4398], ["Ga", 0.8333, 1.0, 0.4398], ["Ga", 0.6667, 0.1667, 0.4398], ["Ga", 0.8333, 0.5, 0.4398], ["Ga", 0.0, 0.8333, 0.4398], ["Ga", 1.0, 0.3333, 0.4398], ["N", 0.0, 0.5, 0.4259], ["N", 0.1667, 0.8333, 0.4259], ["N", 0.0, 0.0, 0.4259], ["N", 0.1667, 0.3333, 0.4259], ["N", 0.3333, 0.6667, 0.4259], ["N", 0.3333, 0.1667, 0.4259], ["N", 0.5, 0.5, 0.4259], ["N", 0.6667, 0.8333, 0.4259], ["N", 0.5, 0.0, 0.4259], ["N", 0.6667, 0.3333, 0.4259], ["N", 0.8333, 0.6667, 0.4259], ["N", 0.8333, 0.1667, 0.4259], ["Ga", 0.0, 0.5, 0.3835], ["Ga", 0.1667, 0.8333, 0.3835], ["Ga", 0.0, 0.0, 0.3835], ["Ga", 0.1667, 0.3333, 0.3835], ["Ga", 0.3333, 0.6667, 0.3835], ["Ga", 0.3333, 0.1667, 0.3835], ["Ga", 0.5, 0.5, 0.3835], ["Ga", 0.6667, 0.8333, 0.3835], ["Ga", 0.5, 0.0, 0.3835], ["Ga", 0.6667, 0.3333, 0.3835], ["Ga", 0.8333, 0.6667, 0.3835], ["Ga", 0.8333, 0.1667, 0.3835], ["N", 0.1667, 0.6667, 0.3696], ["N", 0.3333, 1.0, 0.3696], ["N", 0.1667, 0.1667, 0.3696], ["N", 0.3333, 0.5, 0.3696], ["N", 0.5, 0.8333, 0.3696], ["N", 0.5, 0.3333, 0.3696], ["N", 0.6667, 0.6667, 0.3696], ["N", 0.8333, 1.0, 0.3696], ["N", 0.6667, 0.1667, 0.3696], ["N", 0.8333, 0.5, 0.3696], ["N", 0.0, 0.8333, 0.3696], ["N", 1.0, 0.3333, 0.3696], ["H", 0.3333, 1.0, 0.3474], ["H", 0.1667, 0.1667, 0.3474], ["H", 0.3333, 0.5, 0.3474], ["H", 0.5, 0.8333, 0.3474], ["H", 0.6667, 0.6667, 0.3474], ["H", 0.6667, 0.1667, 0.3474], ["H", 0.8333, 0.5, 0.3474], ["H", 0.0, 0.8333, 0.3474], ["H", 1.0, 0.3333, 0.3474], ["Ga", 0.0042, 0.5036, 0.9996], ["Ga", 0.162, 0.8321, 0.9984], ["Ga", 0.9977, 0.9972, 0.999], ["Ga", 0.1688, 0.3345, 0.0009], ["Ga", 0.3325, 0.6699, 0.9996], ["Ga", 0.3307, 0.1659, 0.9995], ["Ga", 0.4999, 0.5056, 0.0003], ["Ga", 0.6657, 0.834, 0.9997], ["Ga", 0.4969, 0.9979, 0.9998], ["Ga", 0.6669, 0.3344, 0.0064], ["Ga", 0.8311, 0.6676, 0.9992], ["Ga", 0.8406, 0.1691, 0.0005], ["N", 0.1671, 0.6703, 0.014], ["N", 0.3305, 0.9993, 0.0134], ["N", 0.1642, 0.1646, 0.0137], ["N", 0.3332, 0.5032, 0.0144], ["N", 0.5003, 0.8343, 0.014], ["N", 0.4994, 0.3355, 0.0134], ["N", 0.6666, 0.6689, 0.0146], ["N", 0.8327, 0.9992, 0.0139], ["N", 0.6684, 0.1667, 0.013], ["N", 0.8348, 0.5013, 0.0135], ["N", 0.9977, 0.8322, 0.0137], ["N", 0.0027, 0.3374, 0.0147], ["Ga", 0.1673, 0.6677, 0.0561], ["Ga", 0.3323, 0.9992, 0.0558], ["Ga", 0.1658, 0.166, 0.0561], ["Ga", 0.3332, 0.5009, 0.0564], ["Ga", 0.5001, 0.8327, 0.0561], ["Ga", 0.4982, 0.3337, 0.0568], ["Ga", 0.667, 0.6675, 0.0563], ["Ga", 0.8334, 0.9992, 0.0561], ["Ga", 0.6669, 0.1649, 0.0567], ["Ga", 0.8357, 0.5023, 0.0567], ["Ga", 0.0003, 0.8336, 0.0559], ["Ga", 0.0008, 0.3343, 0.0565], ["N", 0.0, 0.5, 0.0703], ["N", 0.1667, 0.8333, 0.0703], ["N", 0.0, 0.0, 0.0703], ["N", 0.1667, 0.3333, 0.0703], ["N", 0.3333, 0.6667, 0.0703], ["N", 0.3333, 0.1667, 0.0703], ["N", 0.5, 0.5, 0.0703], ["N", 0.6667, 0.8333, 0.0703], ["N", 0.5, 0.0, 0.0703], ["N", 0.6667, 0.3333, 0.0703], ["N", 0.8333, 0.6667, 0.0703], ["N", 0.8333, 0.1667, 0.0703], ["Ga", 0.0, 0.5, 0.1127], ["Ga", 0.1667, 0.8333, 0.1127], ["Ga", 0.0, 0.0, 0.1127], ["Ga", 0.1667, 0.3333, 0.1127], ["Ga", 0.3333, 0.6667, 0.1127], ["Ga", 0.3333, 0.1667, 0.1127], ["Ga", 0.5, 0.5, 0.1127], ["Ga", 0.6667, 0.8333, 0.1127], ["Ga", 0.5, 0.0, 0.1127], ["Ga", 0.6667, 0.3333, 0.1127], ["Ga", 0.8333, 0.6667, 0.1127], ["Ga", 0.8333, 0.1667, 0.1127], ["N", 0.1667, 0.6667, 0.1266], ["N", 0.3333, 1.0, 0.1266], ["N", 0.1667, 0.1667, 0.1266], ["N", 0.3333, 0.5, 0.1266], ["N", 0.5, 0.8333, 0.1266], ["N", 0.5, 0.3333, 0.1266], ["N", 0.6667, 0.6667, 0.1266], ["N", 0.8333, 1.0, 0.1266], ["N", 0.6667, 0.1667, 0.1266], ["N", 0.8333, 0.5, 0.1266], ["N", 0.0, 0.8333, 0.1266], ["N", 1.0, 0.3333, 0.1266], ["Ga", 0.1667, 0.6667, 0.1691], ["Ga", 0.3333, 1.0, 0.1691], ["Ga", 0.1667, 0.1667, 0.1691], ["Ga", 0.3333, 0.5, 0.1691], ["Ga", 0.5, 0.8333, 0.1691], ["Ga", 0.5, 0.3333, 0.1691], ["Ga", 0.6667, 0.6667, 0.1691], ["Ga", 0.8333, 1.0, 0.1691], ["Ga", 0.6667, 0.1667, 0.1691], ["Ga", 0.8333, 0.5, 0.1691], ["Ga", 0.0, 0.8333, 0.1691], ["Ga", 1.0, 0.3333, 0.1691], ["N", 0.0, 0.5, 0.183], ["N", 0.1667, 0.8333, 0.183], ["N", 0.0, 0.0, 0.183], ["N", 0.1667, 0.3333, 0.183], ["N", 0.3333, 0.6667, 0.183], ["N", 0.3333, 0.1667, 0.183], ["N", 0.5, 0.5, 0.183], ["N", 0.6667, 0.8333, 0.183], ["N", 0.5, 0.0, 0.183], ["N", 0.6667, 0.3333, 0.183], ["N", 0.8333, 0.6667, 0.183], ["N", 0.8333, 0.1667, 0.183], ["Ga", 0.0, 0.5, 0.2255], ["Ga", 0.1667, 0.8333, 0.2255], ["Ga", 0.0, 0.0, 0.2255], ["Ga", 0.1667, 0.3333, 0.2255], ["Ga", 0.3333, 0.6667, 0.2255], ["Ga", 0.3333, 0.1667, 0.2255], ["Ga", 0.5, 0.5, 0.2255], ["Ga", 0.6667, 0.8333, 0.2255], ["Ga", 0.5, 0.0, 0.2255], ["Ga", 0.6667, 0.3333, 0.2255], ["Ga", 0.8333, 0.6667, 0.2255], ["Ga", 0.8333, 0.1667, 0.2255], ["N", 0.1667, 0.6667, 0.2394], ["N", 0.3333, 1.0, 0.2394], ["N", 0.1667, 0.1667, 0.2394], ["N", 0.3333, 0.5, 0.2394], ["N", 0.5, 0.8333, 0.2394], ["N", 0.5, 0.3333, 0.2394], ["N", 0.6667, 0.6667, 0.2394], ["N", 0.8333, 1.0, 0.2394], ["N", 0.6667, 0.1667, 0.2394], ["N", 0.8333, 0.5, 0.2394], ["N", 0.0, 0.8333, 0.2394], ["N", 1.0, 0.3333, 0.2394], ["H", 0.3333, 1.0, 0.2615], ["H", 0.1667, 0.1667, 0.2615], ["H", 0.3333, 0.5, 0.2615], ["H", 0.5, 0.8333, 0.2615], ["H", 0.6667, 0.6667, 0.2615], ["H", 0.6667, 0.1667, 0.2615], ["H", 0.8333, 0.5, 0.2615], ["H", 0.0, 0.8333, 0.2615], ["H", 1.0, 0.3333, 0.2615], ["O", 0.8634, 0.8608, 0.7974], ["O", 0.3636, 0.0591, 0.7476], ["O", 0.0173, 0.6946, 0.9087], ["O", 0.5392, 0.006, 0.7703], ["O", 0.1459, 0.941, 0.7911], ["O", 0.5051, 0.0146, 0.6482], ["Ga", 0.3743, 0.1949, 0.8311], ["O", 0.513, 0.7871, 0.7364], ["O", 0.5508, 0.1839, 0.9189], ["O", 0.4839, 0.6828, 0.9168], ["Ga", 0.1204, 0.9038, 0.8299], ["O", 0.4543, 0.8476, 0.8315], ["O", 0.2821, 0.3156, 0.6967], ["O", 0.7999, 0.6287, 0.6491], ["O", 0.3298, 0.6774, 0.9592], ["O", 0.0216, 0.5055, 0.96], ["O", 0.3542, 0.6828, 0.6495], ["Hf", 0.1724, 0.675, 0.9299], ["O", 0.4873, 0.9892, 0.9605], ["Ga", 0.5205, 0.165, 0.7737], ["O", 0.0311, 0.4417, 0.8573], ["O", 0.0746, 0.3897, 0.744], ["O", 0.0108, 0.6592, 0.6935], ["O", 0.0216, 0.1385, 0.7983], ["Ga", 0.0179, 0.3492, 0.9425], ["O", 0.8012, 0.6533, 0.9605], ["O", 0.518, 0.5988, 0.6974], ["Ga", 0.8249, 0.2532, 0.834], ["O", 0.9867, 0.1465, 0.6946], ["Ga", 0.2073, 0.4823, 0.8423], ["O", 0.6609, 0.8252, 0.649], ["Ga", 0.7949, 0.7395, 0.8752], ["O", 0.0414, 0.8697, 0.7394], ["O", 0.6663, 0.8402, 0.9589], ["Ga", 0.8074, 0.4582, 0.7775], ["Hf", 0.8928, 0.6879, 0.721], ["O", 0.7977, 0.119, 0.6492], ["O", 0.8313, 0.4011, 0.8131], ["O", 0.8351, 0.6059, 0.8576], ["O", 0.1876, 0.3434, 0.961], ["Ga", 0.5054, 0.8558, 0.6652], ["O", 0.171, 0.1728, 0.7503], ["Hf", 0.435, 0.4611, 0.877], ["O", 0.7126, 0.3318, 0.6494], ["O", 0.1328, 0.8082, 0.9586], ["O", 0.0465, 0.177, 0.9156], ["Ga", 0.8436, 0.9975, 0.6716], ["O", 0.3369, 0.8751, 0.9173], ["Ga", 0.8844, 0.0404, 0.9363], ["Ga", 0.6905, 0.1744, 0.6718], ["Ga", 0.6645, 0.6605, 0.6677], ["O", 0.3846, 0.6028, 0.8574], ["O", 0.1937, 0.8341, 0.6484], ["Ga", 0.6427, 0.3259, 0.7182], ["O", 0.222, 0.5646, 0.6972], ["O", 0.8907, 0.1819, 0.9623], ["Hf", 0.9959, 0.9977, 0.7658], ["O", 0.7227, 0.8362, 0.8541], ["Ga", 0.3783, 0.054, 0.935], ["O", 0.3342, 0.1678, 0.96], ["Ga", 0.0341, 0.8639, 0.9308], ["Ga", 0.2325, 0.574, 0.7384], ["Ga", 0.1975, 0.8804, 0.7586], ["Ga", 0.3192, 0.0005, 0.6686], ["Hf", 0.1992, 0.325, 0.7818], ["O", 0.5572, 0.1474, 0.7018], ["O", 0.4984, 0.5344, 0.9611], ["Ga", 0.579, 0.9293, 0.801], ["O", 0.9959, 0.9285, 0.8511], ["Hf", 0.6671, 0.6738, 0.9362], ["O", 0.3503, 0.86, 0.6906], ["Ga", 0.3362, 0.5124, 0.9392], ["Hf", 0.3319, 0.4863, 0.6736], ["Hf", 0.5251, 0.874, 0.9288], ["Hf", 0.6676, 0.4349, 0.8363], ["Ga", 0.8555, 0.4991, 0.6692], ["O", 0.1333, 0.7511, 0.8397], ["O", 0.4865, 0.3433, 0.7333], ["O", 0.5785, 0.5595, 0.84], ["O", 0.7441, 0.072, 0.8153], ["Hf", 0.0188, 0.6109, 0.8687], ["O", 0.2203, 0.6862, 0.8837], ["O", 0.8996, 0.3076, 0.9086], ["O", 0.8326, 0.974, 0.7452], ["O", 0.9893, 0.9805, 0.9584], ["Hf", 0.6919, 0.1723, 0.8972], ["O", 0.5813, 0.7574, 0.7981], ["Ga", 0.1608, 0.1593, 0.6708], ["O", 0.1696, 0.4862, 0.9187], ["O", 0.6863, 0.6667, 0.7459], ["Hf", 0.4703, 0.9329, 0.7276], ["O", 0.6871, 0.2996, 0.7559], ["O", 0.6411, 0.9583, 0.6949], ["O", 0.7958, 0.8099, 0.6946], ["O", 0.5344, 0.2352, 0.8097], ["O", 0.3027, 0.0181, 0.8465], ["O", 0.5004, 0.5233, 0.6469], ["O", 0.4781, 0.3179, 0.8604], ["O", 0.3452, 0.4978, 0.7529], ["Hf", 0.8869, 0.0062, 0.8312], ["O", 0.5399, 0.9701, 0.8847], ["Ga", 0.69, 0.836, 0.7246], ["O", 0.9091, 0.17, 0.8571], ["Ga", 0.9776, 0.2903, 0.7122], ["O", 0.3522, 0.372, 0.9158], ["O", 0.2014, 0.0269, 0.917], ["O", 0.182, 0.4664, 0.8041], ["O", 0.7053, 0.5337, 0.7958], ["O", 0.9995, 0.0163, 0.6495], ["Ga", 0.1711, 0.6817, 0.6731], ["Ga", 0.503, 0.5216, 0.734], ["Ga", 0.3062, 0.1897, 0.7244], ["O", 0.2669, 0.7643, 0.7471], ["O", 0.8608, 0.8316, 0.912], ["O", 0.7353, 0.4992, 0.7006], ["O", 0.0207, 0.5305, 0.6491], ["O", 0.8388, 0.3166, 0.697], ["O", 0.6372, 0.5862, 0.8961], ["O", 0.2251, 0.0532, 0.696], ["Ga", 0.2183, 0.1986, 0.9315], ["O", 0.92, 0.5915, 0.7531], ["O", 0.309, 0.2803, 0.8075], ["Hf", 0.3525, 0.872, 0.8652], ["O", 0.2113, 0.3454, 0.8655], ["Ga", 0.5455, 0.7166, 0.8377], ["O", 0.3098, 0.1426, 0.6469], ["Ga", 0.0404, 0.2943, 0.8849], ["Ga", 0.706, 0.6975, 0.7868], ["O", 0.7274, 0.0187, 0.9178], ["O", 0.1887, 0.3305, 0.6474], ["O", 0.7125, 0.2821, 0.8603]]}, "structure_after_r2scan": {"lattice_angstrom": [[9.567, 5.524, 0.0], [-9.567, 5.524, 0.0], [0.0, 0.0, 46.076]], "sites_fractional": [["Ga", 0.0034, 0.5005, 0.6092], ["Ga", 0.1683, 0.831, 0.6089], ["Ga", 0.0015, 0.9993, 0.6093], ["Ga", 0.1664, 0.3298, 0.6078], ["Ga", 0.3361, 0.6669, 0.6083], ["Ga", 0.332, 0.1644, 0.608], ["Ga", 0.5, 0.4988, 0.6077], ["Ga", 0.6678, 0.8312, 0.6078], ["Ga", 0.5006, 0.003, 0.6072], ["Ga", 0.6718, 0.3331, 0.6097], ["Ga", 0.8316, 0.6619, 0.6095], ["Ga", 0.8302, 0.1605, 0.6099], ["N", 0.1697, 0.6655, 0.5947], ["N", 0.333, 0.9982, 0.5941], ["N", 0.1658, 0.1641, 0.594], ["N", 0.3327, 0.4994, 0.5944], ["N", 0.502, 0.8346, 0.595], ["N", 0.5031, 0.332, 0.5958], ["N", 0.6679, 0.6657, 0.5944], ["N", 0.8342, 0.9975, 0.5949], ["N", 0.6686, 0.1667, 0.5946], ["N", 0.8362, 0.4993, 0.5949], ["N", 0.9996, 0.8305, 0.5962], ["N", 0.9974, 0.3294, 0.5962], ["Ga", 0.167, 0.6665, 0.5526], ["Ga", 0.333, 0.9996, 0.5523], ["Ga", 0.1663, 0.1661, 0.5523], ["Ga", 0.3331, 0.5001, 0.5523], ["Ga", 0.5002, 0.8335, 0.5525], ["Ga", 0.5008, 0.333, 0.553], ["Ga", 0.6674, 0.6668, 0.5524], ["Ga", 0.8338, 0.0001, 0.5527], ["Ga", 0.6674, 0.1672, 0.5526], ["Ga", 0.8337, 0.5, 0.5529], ["Ga", 0.9997, 0.8329, 0.5533], ["Ga", 0.9992, 0.3327, 0.5532], ["N", 0.0, 0.5, 0.5387], ["N", 0.1667, 0.8333, 0.5387], ["N", 0.0, 0.0, 0.5387], ["N", 0.1667, 0.3333, 0.5387], ["N", 0.3333, 0.6667, 0.5387], ["N", 0.3333, 0.1667, 0.5387], ["N", 0.5, 0.5, 0.5387], ["N", 0.6667, 0.8333, 0.5387], ["N", 0.5, 0.0, 0.5387], ["N", 0.6667, 0.3333, 0.5387], ["N", 0.8333, 0.6667, 0.5387], ["N", 0.8333, 0.1667, 0.5387], ["Ga", 0.0, 0.5, 0.4962], ["Ga", 0.1667, 0.8333, 0.4962], ["Ga", 0.0, 0.0, 0.4962], ["Ga", 0.1667, 0.3333, 0.4962], ["Ga", 0.3333, 0.6667, 0.4962], ["Ga", 0.3333, 0.1667, 0.4962], ["Ga", 0.5, 0.5, 0.4962], ["Ga", 0.6667, 0.8333, 0.4962], ["Ga", 0.5, 0.0, 0.4962], ["Ga", 0.6667, 0.3333, 0.4962], ["Ga", 0.8333, 0.6667, 0.4962], ["Ga", 0.8333, 0.1667, 0.4962], ["N", 0.1667, 0.6667, 0.4823], ["N", 0.3333, 1.0, 0.4823], ["N", 0.1667, 0.1667, 0.4823], ["N", 0.3333, 0.5, 0.4823], ["N", 0.5, 0.8333, 0.4823], ["N", 0.5, 0.3333, 0.4823], ["N", 0.6667, 0.6667, 0.4823], ["N", 0.8333, 1.0, 0.4823], ["N", 0.6667, 0.1667, 0.4823], ["N", 0.8333, 0.5, 0.4823], ["N", 0.0, 0.8333, 0.4823], ["N", 1.0, 0.3333, 0.4823], ["Ga", 0.1667, 0.6667, 0.4398], ["Ga", 0.3333, 1.0, 0.4398], ["Ga", 0.1667, 0.1667, 0.4398], ["Ga", 0.3333, 0.5, 0.4398], ["Ga", 0.5, 0.8333, 0.4398], ["Ga", 0.5, 0.3333, 0.4398], ["Ga", 0.6667, 0.6667, 0.4398], ["Ga", 0.8333, 1.0, 0.4398], ["Ga", 0.6667, 0.1667, 0.4398], ["Ga", 0.8333, 0.5, 0.4398], ["Ga", 0.0, 0.8333, 0.4398], ["Ga", 1.0, 0.3333, 0.4398], ["N", 0.0, 0.5, 0.4259], ["N", 0.1667, 0.8333, 0.4259], ["N", 0.0, 0.0, 0.4259], ["N", 0.1667, 0.3333, 0.4259], ["N", 0.3333, 0.6667, 0.4259], ["N", 0.3333, 0.1667, 0.4259], ["N", 0.5, 0.5, 0.4259], ["N", 0.6667, 0.8333, 0.4259], ["N", 0.5, 0.0, 0.4259], ["N", 0.6667, 0.3333, 0.4259], ["N", 0.8333, 0.6667, 0.4259], ["N", 0.8333, 0.1667, 0.4259], ["Ga", 0.0, 0.5, 0.3835], ["Ga", 0.1667, 0.8333, 0.3835], ["Ga", 0.0, 0.0, 0.3835], ["Ga", 0.1667, 0.3333, 0.3835], ["Ga", 0.3333, 0.6667, 0.3835], ["Ga", 0.3333, 0.1667, 0.3835], ["Ga", 0.5, 0.5, 0.3835], ["Ga", 0.6667, 0.8333, 0.3835], ["Ga", 0.5, 0.0, 0.3835], ["Ga", 0.6667, 0.3333, 0.3835], ["Ga", 0.8333, 0.6667, 0.3835], ["Ga", 0.8333, 0.1667, 0.3835], ["N", 0.1667, 0.6667, 0.3696], ["N", 0.3333, 1.0, 0.3696], ["N", 0.1667, 0.1667, 0.3696], ["N", 0.3333, 0.5, 0.3696], ["N", 0.5, 0.8333, 0.3696], ["N", 0.5, 0.3333, 0.3696], ["N", 0.6667, 0.6667, 0.3696], ["N", 0.8333, 1.0, 0.3696], ["N", 0.6667, 0.1667, 0.3696], ["N", 0.8333, 0.5, 0.3696], ["N", 0.0, 0.8333, 0.3696], ["N", 1.0, 0.3333, 0.3696], ["H", 0.3333, 1.0, 0.3474], ["H", 0.1667, 0.1667, 0.3474], ["H", 0.3333, 0.5, 0.3474], ["H", 0.5, 0.8333, 0.3474], ["H", 0.6667, 0.6667, 0.3474], ["H", 0.6667, 0.1667, 0.3474], ["H", 0.8333, 0.5, 0.3474], ["H", 0.0, 0.8333, 0.3474], ["H", 1.0, 0.3333, 0.3474], ["Ga", 0.0038, 0.5037, 0.9997], ["Ga", 0.1607, 0.8319, 0.9985], ["Ga", 0.9965, 0.9969, 0.9988], ["Ga", 0.1679, 0.3345, 0.0009], ["Ga", 0.3321, 0.6703, 0.9999], ["Ga", 0.3299, 0.1655, 0.9995], ["Ga", 0.4985, 0.5054, 0.0005], ["Ga", 0.6652, 0.8347, 0.9999], ["Ga", 0.4963, 0.9982, 0.0001], ["Ga", 0.6666, 0.3349, 0.0063], ["Ga", 0.8298, 0.667, 0.9995], ["Ga", 0.8398, 0.1701, 0.0009], ["N", 0.1666, 0.6707, 0.0141], ["N", 0.3295, 0.9991, 0.0135], ["N", 0.1634, 0.1644, 0.0136], ["N", 0.3322, 0.5032, 0.0146], ["N", 0.4999, 0.8346, 0.0142], ["N", 0.4986, 0.3353, 0.0134], ["N", 0.6655, 0.669, 0.0147], ["N", 0.8327, 0.0, 0.0139], ["N", 0.6678, 0.1673, 0.0133], ["N", 0.8347, 0.5015, 0.0137], ["N", 0.9966, 0.8324, 0.0137], ["N", 0.0026, 0.3379, 0.0149], ["Ga", 0.1672, 0.6678, 0.056], ["Ga", 0.3319, 0.9991, 0.0558], ["Ga", 0.1655, 0.1658, 0.0559], ["Ga", 0.3329, 0.5009, 0.0564], ["Ga", 0.5, 0.8328, 0.0562], ["Ga", 0.498, 0.3336, 0.0567], ["Ga", 0.6668, 0.6676, 0.0564], ["Ga", 0.8335, 0.9993, 0.0561], ["Ga", 0.6669, 0.165, 0.0567], ["Ga", 0.8356, 0.5022, 0.0567], ["Ga", 0.0, 0.8337, 0.0558], ["Ga", 0.001, 0.3345, 0.0565], ["N", 0.0, 0.5, 0.0703], ["N", 0.1667, 0.8333, 0.0703], ["N", 0.0, 0.0, 0.0703], ["N", 0.1667, 0.3333, 0.0703], ["N", 0.3333, 0.6667, 0.0703], ["N", 0.3333, 0.1667, 0.0703], ["N", 0.5, 0.5, 0.0703], ["N", 0.6667, 0.8333, 0.0703], ["N", 0.5, 0.0, 0.0703], ["N", 0.6667, 0.3333, 0.0703], ["N", 0.8333, 0.6667, 0.0703], ["N", 0.8333, 0.1667, 0.0703], ["Ga", 0.0, 0.5, 0.1127], ["Ga", 0.1667, 0.8333, 0.1127], ["Ga", 0.0, 0.0, 0.1127], ["Ga", 0.1667, 0.3333, 0.1127], ["Ga", 0.3333, 0.6667, 0.1127], ["Ga", 0.3333, 0.1667, 0.1127], ["Ga", 0.5, 0.5, 0.1127], ["Ga", 0.6667, 0.8333, 0.1127], ["Ga", 0.5, 0.0, 0.1127], ["Ga", 0.6667, 0.3333, 0.1127], ["Ga", 0.8333, 0.6667, 0.1127], ["Ga", 0.8333, 0.1667, 0.1127], ["N", 0.1667, 0.6667, 0.1266], ["N", 0.3333, 1.0, 0.1266], ["N", 0.1667, 0.1667, 0.1266], ["N", 0.3333, 0.5, 0.1266], ["N", 0.5, 0.8333, 0.1266], ["N", 0.5, 0.3333, 0.1266], ["N", 0.6667, 0.6667, 0.1266], ["N", 0.8333, 1.0, 0.1266], ["N", 0.6667, 0.1667, 0.1266], ["N", 0.8333, 0.5, 0.1266], ["N", 0.0, 0.8333, 0.1266], ["N", 1.0, 0.3333, 0.1266], ["Ga", 0.1667, 0.6667, 0.1691], ["Ga", 0.3333, 1.0, 0.1691], ["Ga", 0.1667, 0.1667, 0.1691], ["Ga", 0.3333, 0.5, 0.1691], ["Ga", 0.5, 0.8333, 0.1691], ["Ga", 0.5, 0.3333, 0.1691], ["Ga", 0.6667, 0.6667, 0.1691], ["Ga", 0.8333, 1.0, 0.1691], ["Ga", 0.6667, 0.1667, 0.1691], ["Ga", 0.8333, 0.5, 0.1691], ["Ga", 0.0, 0.8333, 0.1691], ["Ga", 1.0, 0.3333, 0.1691], ["N", 0.0, 0.5, 0.183], ["N", 0.1667, 0.8333, 0.183], ["N", 0.0, 0.0, 0.183], ["N", 0.1667, 0.3333, 0.183], ["N", 0.3333, 0.6667, 0.183], ["N", 0.3333, 0.1667, 0.183], ["N", 0.5, 0.5, 0.183], ["N", 0.6667, 0.8333, 0.183], ["N", 0.5, 0.0, 0.183], ["N", 0.6667, 0.3333, 0.183], ["N", 0.8333, 0.6667, 0.183], ["N", 0.8333, 0.1667, 0.183], ["Ga", 0.0, 0.5, 0.2255], ["Ga", 0.1667, 0.8333, 0.2255], ["Ga", 0.0, 0.0, 0.2255], ["Ga", 0.1667, 0.3333, 0.2255], ["Ga", 0.3333, 0.6667, 0.2255], ["Ga", 0.3333, 0.1667, 0.2255], ["Ga", 0.5, 0.5, 0.2255], ["Ga", 0.6667, 0.8333, 0.2255], ["Ga", 0.5, 0.0, 0.2255], ["Ga", 0.6667, 0.3333, 0.2255], ["Ga", 0.8333, 0.6667, 0.2255], ["Ga", 0.8333, 0.1667, 0.2255], ["N", 0.1667, 0.6667, 0.2394], ["N", 0.3333, 1.0, 0.2394], ["N", 0.1667, 0.1667, 0.2394], ["N", 0.3333, 0.5, 0.2394], ["N", 0.5, 0.8333, 0.2394], ["N", 0.5, 0.3333, 0.2394], ["N", 0.6667, 0.6667, 0.2394], ["N", 0.8333, 1.0, 0.2394], ["N", 0.6667, 0.1667, 0.2394], ["N", 0.8333, 0.5, 0.2394], ["N", 0.0, 0.8333, 0.2394], ["N", 1.0, 0.3333, 0.2394], ["H", 0.3333, 1.0, 0.2615], ["H", 0.1667, 0.1667, 0.2615], ["H", 0.3333, 0.5, 0.2615], ["H", 0.5, 0.8333, 0.2615], ["H", 0.6667, 0.6667, 0.2615], ["H", 0.6667, 0.1667, 0.2615], ["H", 0.8333, 0.5, 0.2615], ["H", 0.0, 0.8333, 0.2615], ["H", 1.0, 0.3333, 0.2615], ["O", 0.8617, 0.8523, 0.7974], ["O", 0.3595, 0.0512, 0.7467], ["O", 0.0172, 0.6931, 0.9088], ["O", 0.531, 0.9955, 0.7703], ["O", 0.1444, 0.9359, 0.79], ["O", 0.5013, 0.0096, 0.6481], ["Ga", 0.3701, 0.1878, 0.8299], ["O", 0.5088, 0.7802, 0.7374], ["O", 0.547, 0.1819, 0.9187], ["O", 0.4828, 0.6843, 0.9177], ["Ga", 0.1235, 0.901, 0.8287], ["O", 0.4535, 0.8361, 0.8316], ["O", 0.2776, 0.3102, 0.6967], ["O", 0.796, 0.6244, 0.649], ["O", 0.3293, 0.6794, 0.9597], ["O", 0.0201, 0.5051, 0.9602], ["O", 0.3515, 0.6779, 0.6497], ["Hf", 0.1724, 0.6761, 0.9304], ["O", 0.4877, 0.9915, 0.961], ["Ga", 0.5153, 0.1559, 0.773], ["O", 0.0343, 0.4405, 0.8584], ["O", 0.0672, 0.3834, 0.7441], ["O", 0.0047, 0.6533, 0.6933], ["O", 0.0133, 0.1329, 0.7973], ["Ga", 0.016, 0.3498, 0.942], ["O", 0.7962, 0.6498, 0.9611], ["O", 0.5125, 0.5933, 0.6976], ["Ga", 0.8086, 0.2332, 0.8322], ["O", 0.9821, 0.1425, 0.6942], ["Ga", 0.2046, 0.4751, 0.8422], ["O", 0.659, 0.8219, 0.649], ["Ga", 0.7727, 0.712, 0.8762], ["O", 0.0351, 0.8616, 0.7389], ["O", 0.6664, 0.8417, 0.9593], ["Ga", 0.8028, 0.4478, 0.7772], ["Hf", 0.8854, 0.681, 0.721], ["O", 0.7928, 0.1141, 0.6492], ["O", 0.8271, 0.3885, 0.8125], ["O", 0.83, 0.5931, 0.8589], ["O", 0.1841, 0.3423, 0.9611], ["Ga", 0.5013, 0.8514, 0.6651], ["O", 0.1668, 0.1666, 0.7502], ["Hf", 0.4247, 0.4442, 0.8767], ["O", 0.7097, 0.3289, 0.649], ["O", 0.1285, 0.8072, 0.9589], ["O", 0.0405, 0.1764, 0.916], ["Ga", 0.8399, 0.993, 0.6714], ["O", 0.3351, 0.8754, 0.9182], ["Ga", 0.8797, 0.0429, 0.9373], ["Ga", 0.6878, 0.1729, 0.6714], ["Ga", 0.6603, 0.655, 0.6678], ["O", 0.3821, 0.5918, 0.8575], ["O", 0.19, 0.83, 0.6484], ["Ga", 0.6362, 0.3199, 0.7179], ["O", 0.2139, 0.5562, 0.6971], ["O", 0.8868, 0.1842, 0.9625], ["Hf", 0.9916, 0.9909, 0.7655], ["O", 0.7237, 0.8254, 0.8542], ["Ga", 0.3744, 0.0526, 0.9348], ["O", 0.3295, 0.1649, 0.96], ["Ga", 0.0281, 0.8588, 0.93], ["Ga", 0.2252, 0.5664, 0.7385], ["Ga", 0.1923, 0.8736, 0.7574], ["Ga", 0.315, 0.9955, 0.6688], ["Hf", 0.1908, 0.317, 0.7818], ["O", 0.5536, 0.1421, 0.7012], ["O", 0.4944, 0.5328, 0.9615], ["Ga", 0.5722, 0.9134, 0.7998], ["O", 0.0163, 0.9499, 0.8491], ["Hf", 0.6634, 0.6716, 0.9368], ["O", 0.3448, 0.8533, 0.6905], ["Ga", 0.3339, 0.5113, 0.939], ["Hf", 0.3277, 0.4817, 0.6738], ["Hf", 0.5231, 0.8742, 0.9295], ["Hf", 0.6649, 0.4241, 0.8362], ["Ga", 0.8519, 0.4955, 0.6692], ["O", 0.1266, 0.7442, 0.8389], ["O", 0.4816, 0.3373, 0.7332], ["O", 0.5802, 0.5524, 0.8415], ["O", 0.7354, 0.0568, 0.8144], ["Hf", 0.0203, 0.6083, 0.8688], ["O", 0.2214, 0.6878, 0.8837], ["O", 0.8954, 0.3066, 0.9084], ["O", 0.8277, 0.9641, 0.7449], ["O", 0.983, 0.9776, 0.9582], ["Hf", 0.6879, 0.1698, 0.8972], ["O", 0.578, 0.7441, 0.7982], ["Ga", 0.1576, 0.1552, 0.6707], ["O", 0.1687, 0.4879, 0.919], ["O", 0.6816, 0.6573, 0.7459], ["Hf", 0.4651, 0.9246, 0.7276], ["O", 0.6814, 0.2905, 0.7553], ["O", 0.634, 0.9483, 0.6953], ["O", 0.7903, 0.8016, 0.6946], ["O", 0.5299, 0.2296, 0.8086], ["O", 0.3074, 0.0111, 0.8449], ["O", 0.4967, 0.5192, 0.647], ["O", 0.4726, 0.3061, 0.8598], ["O", 0.3377, 0.4901, 0.7526], ["Hf", 0.8859, 0.9985, 0.8313], ["O", 0.5372, 0.9682, 0.8848], ["Ga", 0.6838, 0.8278, 0.7245], ["O", 0.9012, 0.1632, 0.8563], ["Ga", 0.9746, 0.2873, 0.7117], ["O", 0.3464, 0.3674, 0.9162], ["O", 0.1948, 0.0243, 0.9171], ["O", 0.1786, 0.4613, 0.8041], ["O", 0.7047, 0.526, 0.7962], ["O", 0.996, 0.0131, 0.6493], ["Ga", 0.1659, 0.6771, 0.6733], ["Ga", 0.4967, 0.5148, 0.7342], ["Ga", 0.3015, 0.1845, 0.7242], ["O", 0.2607, 0.7564, 0.7465], ["O", 0.852, 0.8166, 0.9112], ["O", 0.7287, 0.4926, 0.7002], ["O", 0.0174, 0.5272, 0.6489], ["O", 0.8359, 0.3131, 0.6964], ["O", 0.6223, 0.5696, 0.8979], ["O", 0.22, 0.0476, 0.6958], ["Ga", 0.211, 0.1948, 0.9318], ["O", 0.9122, 0.5829, 0.7528], ["O", 0.3026, 0.2748, 0.8075], ["Hf", 0.3541, 0.8684, 0.8644], ["O", 0.2049, 0.3352, 0.8657], ["Ga", 0.5435, 0.7074, 0.838], ["O", 0.3058, 0.1375, 0.6469], ["Ga", 0.0321, 0.2878, 0.8841], ["Ga", 0.7053, 0.6887, 0.7867], ["O", 0.7247, 0.0179, 0.9179], ["O", 0.1865, 0.3272, 0.6472], ["O", 0.7044, 0.2704, 0.8593]]}, "definitions": "The barrier for holes is the channel's valence edge less the insulator's, and that for electrons is the insulator's conduction edge less the channel's. By our own rule, the glass's valence edge passes over one filled level for every 20 anions, which in oxides usually puts it 0.2 to 0.7 eV under the highest, and with nitrogen can put it further. Its conduction edge passes over up to as many empty levels that are spread over fewer than ten atoms.", "run_times": ["r²SCAN and HSE06 on the channel's crystal (4 atoms): 11 s on 16 vCPUs (Intel Xeon).", "melt, quench and vibrations of the glass with PET-MAD, 6 runs (114 atoms): 2,426 to 3,129 s each on 4 vCPUs (AMD EPYC).", "r²SCAN relaxation of the glass in the DFT code, 6 runs (114 atoms): 169 to 341 s each on 16 vCPUs (AMD EPYC, Intel Xeon).", "levels of the glass in the DFT code, once with HSE06 and twice with dielectric-dependent PBE0, 6 runs (114 atoms): 512 to 925 s each on 16 vCPUs (AMD EPYC, Intel Xeon).", "melt and quench of the insulator on the channel with PET-MAD, 10 runs (299 atoms): 1,456 to 3,195 s each on 16 vCPUs (AMD EPYC).", "r²SCAN relaxation of the stack in the DFT code, 10 runs (389 atoms): 411 to 1,164 s each on 16 vCPUs (AMD EPYC, Intel Xeon)."]}